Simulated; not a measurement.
{"formula": "K2MgHfS4", "space_group": "P2/m", "property": "spin–orbit splittings at the band edges", "method": {"name": "r²SCAN with spin–orbit coupling", "program": "dft", "known_error": "In our tests on 11 semiconductors with no atom heavier than tellurium, r²SCAN's split-off energies were typically 5% under the measured ones (in Carrier and Wei, arXiv:cond-mat/0403409), while its gaps are usually too narrow, and its spin splittings have had only one test against measurement (Sakano et al., arXiv:1205.3005)."}, "notes": ["The bands, and so the gap, were made self-consistent with spin–orbit coupling, with no atom moved.", "The crystal has an inversion, which with time reversal keeps every level twofold, so no band's spins are split.", "The remaining notes are on the crystal's structure and ground state.", "The gap in r²SCAN is typically 20 to 30% too narrow, by our tests."], "values": {"r²SCAN_gap_without_the_coupling_eV": 1.77, "r²SCAN_gap_with_the_coupling_eV": 1.74, "valence_top_at": "Γ", "conduction_bottom_at": "Γ", "valence_spin_splitting_meV": 0, "valence_spin_splitting_coefficient_α_eV_Å": 0, "conduction_spin_splitting_meV": 0, "conduction_spin_splitting_coefficient_α_eV_Å": 0}, "structure": {"cell": {"a": 6.628, "b": 3.811, "c": 7.573, "beta": 107.04}, "sites": [["K", "1a", 0, 0, 0], ["K", "1e", 0.5, 0.5, 0], ["Mg", "1f", 0, 0.5, 0.5], ["Hf", "1g", 0.5, 0, 0.5], ["S", "2m", 0.2396, 0, 0.6891], ["S", "2n", 0.2776, 0.5, 0.3048]], "relaxed_in": "r²SCAN", "starting_structure": "a calculated one from the Alexandria database"}, "ground_state": {"method": "r²SCAN", "program": "dft", "energy_above_hull_meV_per_atom": 0, "magnetic_order": "none"}, "notes_on_the_results": {"notes": ["Without the coupling, neither edge is a threefold level that lies clear of the other bands, so no split-off energy is given."]}, "run_times": {"this_property": ["r²SCAN+SOC single point with band energies (8 atoms, 50 k-points, with a search for the band edges over many further k-points): 7 s on 16 vCPUs (AMD EPYC)."]}}